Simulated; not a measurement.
{"formula": "Sr5Ca2Sn3N2", "space_group": "Cmmm", "property": "orbital make-up of the electronic states", "method": {"name": "r²SCAN, with Löwdin's projections of the states", "program": "our DFT code", "known_error": "In our tests on 61 crystals, our DFT code and VASP agreed within 0.05 eV on a centre and 1 point on a share nine times in ten, but another choice of orbitals often changes a share by 10 to 60% of itself, and typically moves a centre by 0.1 eV, or by 0.3 for an early metal's d and 0.7 for a metal's p."}, "notes": ["Our DFT code projects the states on free atoms' orbitals, made orthogonal by Löwdin's method, and our own script averages over energy, so counts and shares are approximate.", "A shell's centre is the mean energy of the middle 80% of its filled states, over all its element's atoms, and its marks are the means around their 10% and 90% points. Its count includes its share of the bonds, so a formally empty shell has one too.", "What a shell has below the lowest energy that is counted, as in the 2s bands of N, O and F, is left out, so its count can be short.", "Energies are from the Fermi level, and states are counted down to −12 eV, or −17 for Sn 5s. A shell may have gaps between its marks, so its centre is a mean and needn't be a level. Weight in a distant band can pull a mark far out, and the centre too.", "Densities of states are of both spins, and are converged to about 5%, except beside narrow peaks and in dips. Those at the Fermi level are averaged over about 0.1 eV, so beside a steep edge they take in its tail.", "The rest of the states lies in shells that aren't named, such as most elements' outer s, or in no orbital, as between the atoms. Most metals' empty p shells aren't projected on, so their neighbours' counts and shares take in part of that weight.", "The empty d shells of Sr and Ca are projected on for the shares, and not for the counts.", "The d shells of Sr and Ca are wide enough to take in part of the neighbours' states, so their weight at the Fermi level can be too high.", "These states are calculated without spin–orbit coupling, which would split Sn 5p."], "values": {"filled_shells": {"Sn 5s": {"electrons_per_atom": 1.7, "centre_eV": -6.87, "lower_mark_eV": -8.3, "upper_mark_eV": -5.1}, "Sn 5p": {"electrons_per_atom": 3.8, "centre_eV": -1.49, "lower_mark_eV": -3.0, "upper_mark_eV": -0.5}, "N 2p": {"electrons_per_atom": 4.9, "centre_eV": -1.72, "lower_mark_eV": -2.6, "upper_mark_eV": -1.0}}, "states_at_the_fermi_level_per_eV_per_atom": 0.15, "mean_states_per_eV_per_atom_in_ranges_from_the_fermi_level": {"−1.5 to 0 eV": 0.69, "−0.3 to 0 eV": 0.18, "0 to 0.3 eV": 0.14, "0 to 1.5 eV": 0.26}, "shares_at_the_fermi_level_percent": {"Sn 5p": 50, "Sr 4d": 27, "Sn 5s": 7, "Ca 3d": 5, "N 2p": 4, "the rest": 7}, "states_at_the_fermi_level_per_eV_per_atom_of_its_element": {"Sr 4d": 0.093, "Ca 3d": 0.044, "Sn 5s": 0.04, "Sn 5p": 0.29, "N 2p": 0.039}}, "structure": {"cell": {"a": 5.156, "b": 25.812, "c": 5.016}, "sites": [["Sr", "2a", 0, 0, 0], ["Sr", "4i", 0, 0.1978, 0], ["Sr", "4i", 0, 0.4021, 0], ["Ca", "4j", 0, 0.0925, 0.5], ["Sn", "2c", 0.5, 0, 0.5], ["Sn", "4j", 0, 0.2889, 0.5], ["N", "4i", 0, 0.1029, 0]], "relaxed_in": "r²SCAN", "starting_structure": "a calculated one from the Open Quantum Materials Database"}, "ground_state": {"method": "r²SCAN", "program": "our DFT code", "energy_above_hull_meV_per_atom": 27, "magnetic_order": "none"}, "notes_on_the_results": {"notes": ["Within 1.5 eV of the Fermi level the density of states, per eV and atom and averaged over about 0.1 eV, is highest (1.43) at −1.10 eV. It stays above half of that from −1.83 to −0.83 eV, which reaches beyond those 1.5 eV. Within 1.5 eV of the Fermi level it is lowest (0.096) at +1.15 eV.", "The remaining notes are on the crystal's structure and ground state.", "Another structure of this formula, one from OQMD in space group Cmmm too but with its atoms arranged differently, lies 22 meV per atom below the crystal."]}, "run_times": {"this_property": ["Our DFT code, r²SCAN single point with density of states, 2 runs (12 atoms, 7×7×7 k-mesh, 13×13×13 k-mesh for the density of states): 64 to 84 s each on 16 vCPUs (Intel Xeon).", "Of these, the runs added for the analysis of the shells (methods run: r²SCAN) used 17 vCPU-minutes.", "Of these, the runs added for the analysis of the Fermi level (methods run: r²SCAN) used 22 vCPU-minutes.", "A calculation may also rest on runs that weren't added for it."]}}